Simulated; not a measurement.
{"title": "The resistivity that dilute W adds to Al3Zr", "method": "Plane-wave PAW DFT in our DFT code, at 570 eV with a Fermi–Dirac smearing of 0.1 eV. In a small cell of 72 sites, r²SCAN relaxed each defect from one or more shaken starts with no symmetry, and the lowest end was searched for lower electronic and magnetic states in each functional but LAK, which is run without spin, and only where r²SCAN finds no moment. A moment that gains under 0.01 eV is dropped. That form, and up to two within 0.2 eV of it, were then relaxed with their symmetry held in a large cell of 200 sites at the crystal's own lattice, which chose between them. The resistivity is that of a lone defect in the infinite metal, to all orders in the large cell's self-consistent potential (on 3×3×3 k-points), and is averaged over its equivalent sites and orientations. One at.% is one defect for each 100 of the crystal's atoms. PBEsol, RPBE and LAK take the same structure, scaled to their own volume of the crystal. It's the cold, dilute limit, with no phonons, clusters or Kondo effect, and with no spin–orbit coupling unless that is named.", "our tests": "In our r²SCAN tests on about ten symmetric defects in six good metals, a denser mesh or a smearing of 0.04 eV changed the resistivity by at most 2%, and a cell of half the size by at most 4% (or 5% for one very weak scatterer). On 28 impurities' places, about twice as many fresh starts of the same kinds found nothing lower by more than about 0.01 eV, but other kinds of start often did. The functionals' spread is no bound on the error. Where H, B, C, N, O, F, P, S, Cl or Ar stands for a host atom, it was also searched from farther off that site. That found a lower form or pair at about one site in five, as their records say. Other guests had that search only in a few roomy hosts. About 600 of the searched sites also had a wider search in VASP, which led to a still lower form or pair at about 4% of them, so some of the rest probably have one too.", "lab check": "This method passed its lab check on elemental metals. The main method differed from the measured residual resistivities of 67 solutes and vacancies, in 12 elemental metals, by 30% on average, where our limit for passing is 35%. The 6 vacancies were off by a factor of 1.6 on average (5 too high), and the 12 solutes in cobalt by a factor of 1.6 on average (11 too low). The worst was a magnetic solute, too low by a factor of 4.9 in r²SCAN, but within a quarter in three other functionals. The main method differed from 6 less certain values, among them Ru's only two, by a factor of 2.3 on average. We found no measurement for Rh, Ir or a compound.", "host": {"formula": "Al3Zr", "structure": "D023", "space group": "I4/mmm (139)", "a, b and c in r²SCAN, Å": [4.002, 4.002, 17.221]}, "defects": [{"defect": "W on the Zr site", "the added resistivity in the dilute limit, in µΩ·cm per at.%, as a mean over directions": {"r²SCAN": 15.7, "PBEsol": 15.1, "RPBE": 15.4, "LAK": 15.6}, "the methods' range, as % of their mean": 4, "that resistivity along each axis, in r²SCAN": {"a": 10.5, "c": 26.2}, "that resistivity from the small cell, in r²SCAN": {"relaxed": 16.3, "with the host's atoms left on their sites": 13.9, "relaxed, with spin–orbit coupling": 16.8}, "the relaxed defect, in r²SCAN": {"nearest atoms' distances from it, Å (and those of their sites in the perfect crystal)": ["4 Al at 2.77 (2.83)", "4 Al at 2.82 (2.88)", "4 Al at 2.97 (2.99)"], "largest move of a host atom, Å": 0.06, "swelling of the crystal at a fixed number of sites, Å³, from the stress": -11.6, "Bader charge, e": -2.33, "host atoms' median Bader charges, e": {"Zr": 0.82}}, "search": {"starts": 1}}, {"defect": "W on the Al site 4c", "the added resistivity in the dilute limit, in µΩ·cm per at.%, as a mean over directions": {"r²SCAN": 37.5, "PBEsol": 40.1, "RPBE": 39.6, "LAK": 34.8}, "the methods' range, as % of their mean": 14, "that resistivity along each axis, in r²SCAN": {"a": 26.3, "c": 60.0}, "that resistivity from the small cell, in r²SCAN": {"relaxed": 37.7, "with the host's atoms left on their sites": 39.0, "relaxed, with spin–orbit coupling": 37.5}, "the relaxed defect, in r²SCAN": {"nearest atoms' distances from it, Å (and those of their sites in the perfect crystal)": ["4 Al at 2.77 (2.83)", "4 Al at 2.84 (2.95)", "4 Zr at 2.88 (2.86)"], "largest move of a host atom, Å": 0.13, "swelling of the crystal at a fixed number of sites, Å³, from the stress": 4.4, "Bader charge, e": -2.0, "host atoms' median Bader charges, e": {"Zr": 0.82}}, "search": {"starts": 1}}, {"defect": "W on the Al site 4d", "the added resistivity in the dilute limit, in µΩ·cm per at.%, as a mean over directions": {"r²SCAN": 70.8, "PBEsol": 70.3, "RPBE": 71.8, "LAK": 70.2}, "the methods' range, as % of their mean": 2, "that resistivity along each axis, in r²SCAN": {"a": 54.4, "c": 104.0}, "that resistivity from the small cell, in r²SCAN": {"relaxed": 70.8, "with the host's atoms left on their sites": 70.3, "relaxed, with spin–orbit coupling": 69.3}, "the relaxed defect, in r²SCAN": {"nearest atoms' distances from it, Å (and those of their sites in the perfect crystal)": ["4 Al at 2.81 (2.83)", "4 Al at 2.83 (2.93)", "4 Zr at 2.99 (3.02)"], "largest move of a host atom, Å": 0.14, "swelling of the crystal at a fixed number of sites, Å³, from the stress": 0.8, "Bader charge, e": -2.01, "host atoms' median Bader charges, e": {"Zr": 0.82}}, "search": {"starts": 1}}, {"defect": "W on the Al site 4e", "the added resistivity in the dilute limit, in µΩ·cm per at.%, as a mean over directions": {"r²SCAN": 45.7, "PBEsol": 48.1, "RPBE": 48.1, "LAK": 43.3}, "the methods' range, as % of their mean": 10, "that resistivity along each axis, in r²SCAN": {"a": 31.9, "c": 73.3}, "that resistivity from the small cell, in r²SCAN": {"relaxed": 45.5, "with the host's atoms left on their sites": 46.7, "relaxed, with spin–orbit coupling": 45.0}, "the relaxed defect, in r²SCAN": {"nearest atoms' distances from it, Å (and those of their sites in the perfect crystal)": ["4 Al at 2.86 (2.87)", "4 Zr at 2.88 (2.84)", "4 Al at 2.92 (3.01)"], "largest move of a host atom, Å": 0.1, "distance from the site's middle, Å": 0.09, "swelling of the crystal at a fixed number of sites, Å³, from the stress": 0.6, "Bader charge, e": -1.53, "host atoms' median Bader charges, e": {"Zr": 0.82}}, "search": {"starts": 1}}], "where it sits": {"about": "Each place's energy over the lowest one's, in eV, with any host atom that it replaces returned to the crystal. Vibrations are left out, and this doesn't say how much dissolves. The energies depend on the host's chemical potentials, and are given at the two outer bounds, where one of its own point defects costs nothing. A compound that forms a second phase first can stop an eV or more short of either. A functional is left out if those defects lack it, or if in it they would form by themselves. A place that is lowest at both bounds is lowest at any composition, and otherwise these don't settle it.", "at the bound that is rich in Al": {"on the Zr site": {"r²SCAN": 0.0, "PBEsol": 0.0, "RPBE": 0.0}, "on the Al site 4c": {"r²SCAN": 2.71, "PBEsol": 2.48, "RPBE": 2.23}, "on the Al site 4d": {"r²SCAN": 2.68, "PBEsol": 2.43, "RPBE": 2.23}, "on the Al site 4e": {"r²SCAN": 2.58, "PBEsol": 2.37, "RPBE": 2.16}}, "at the bound that is rich in Zr": {"on the Zr site": {"r²SCAN": 1.16, "PBEsol": 1.1, "RPBE": 1.1}, "on the Al site 4c": {"r²SCAN": 0.14, "PBEsol": 0.11, "RPBE": 0.07}, "on the Al site 4d": {"r²SCAN": 0.1, "PBEsol": 0.07, "RPBE": 0.06}, "on the Al site 4e": {"r²SCAN": 0.0, "PBEsol": 0.0, "RPBE": 0.0}}, "halfway between those": {"on the Zr site": {"r²SCAN": 0.0, "PBEsol": 0.0, "RPBE": 0.0}, "on the Al site 4c": {"r²SCAN": 0.84, "PBEsol": 0.74, "RPBE": 0.6}, "on the Al site 4d": {"r²SCAN": 0.81, "PBEsol": 0.7, "RPBE": 0.6}, "on the Al site 4e": {"r²SCAN": 0.71, "PBEsol": 0.63, "RPBE": 0.53}}}, "series": ["The resistivity of W in place of an atom in conductors for wiring", "The resistivity of foreign atoms on the Zr site of Al3Zr", "The resistivity of foreign atoms on the Al site 4c of Al3Zr", "The resistivity of foreign atoms on the Al site 4d of Al3Zr", "The resistivity of foreign atoms on the Al site 4e of Al3Zr"], "structures, in r²SCAN": {"crystal": {"primitive vectors, Å": [[0.0, -4.0022, 0.0], [-4.0022, 0.0, 0.0], [2.0011, -2.0011, -8.6106]], "atoms, Å": ["Zr -2.0011 -2.0011 -6.5657", "Zr 0 -4.0022 -2.0449", "Al -2.0011 0 0", "Al 0 -2.0011 0", "Al 0 -2.0011 -4.3053", "Al -2.0011 -4.0022 -4.3053", "Al -2.0011 -2.0011 -2.1613", "Al 0 -4.0022 -6.4493"], "supercell, in primitive vectors": [[2, -2, 1], [-2, -3, -1], [3, 2, -1]]}, "W on the Zr site": {"place in the crystal, Å": [-2.001, -2.001, -6.566], "nearest atoms, from there": ["W 0 0 0.033", "Al -1.958 -1.958 0.131", "Al 1.958 -1.958 0.131", "Al -1.958 1.958 0.131", "Al 1.958 1.958 0.131", "Al 1.955 0 -2.005", "Al -1.955 0 -2.005", "Al 0 -1.955 -2.005", "Al 0 1.955 -2.005", "Al -1.973 0 2.251", "Al 1.973 0 2.251", "Al 0 -1.973 2.251", "Al 0 1.973 2.251", "Zr -3.992 0 0.007", "Zr 3.992 0 0.007", "Zr 0 -3.992 0.007", "Zr 0 3.992 0.007", "Zr 0 0 -4.114", "Al 0 0 4.432", "Al 1.992 3.983 -2.039", "Al 3.983 1.992 -2.039", "Al 3.983 -1.992 -2.039", "Al -1.992 3.983 -2.039", "Al 1.992 -3.983 -2.039", "Al -3.983 1.992 -2.039", "Al -1.992 -3.983 -2.039", "Al -3.983 -1.992 -2.039"]}, "W on the Al site 4c": {"place in the crystal, Å": [-2.001, 0.0, 0.0], "nearest atoms, from there": ["W 0 0 0", "Al -1.931 -1.98 0", "Al 1.931 -1.98 0", "Al -1.931 1.98 0", "Al 1.931 1.98 0", "Al 0 -1.983 -2.028", "Al 0 1.983 2.028", "Al 0 -1.983 2.028", "Al 0 1.983 -2.028", "Zr 2.005 0 2.068", "Zr -2.005 0 -2.068", "Zr -2.005 0 2.068", "Zr 2.005 0 -2.068", "Al -3.996 0 0", "Al 3.996 0 0", "Al 0 -4.029 0", "Al 0 4.029 0", "Al 0 0 4.319", "Al 0 0 -4.319", "Zr -2.003 -4.02 -2.052", "Zr 2.003 -4.02 -2.052", "Zr 2.003 4.02 2.052", "Zr -2.003 4.02 -2.052", "Zr -2.003 4.02 2.052", "Zr 2.003 -4.02 2.052", "Zr -2.003 -4.02 2.052", "Zr 2.003 4.02 -2.052"]}, "W on the Al site 4d": {"place in the crystal, Å": [0.0, -2.001, -4.305], "nearest atoms, from there": ["W 0 0 0", "Al 1.988 -1.988 0", "Al -1.988 -1.988 0", "Al 1.988 1.988 0", "Al -1.988 1.988 0", "Al 1.99 0 2.006", "Al -1.99 0 2.006", "Al 0 -1.99 -2.006", "Al 0 1.99 -2.006", "Zr 2.003 0 -2.217", "Zr -2.003 0 -2.217", "Zr 0 -2.003 2.217", "Zr 0 2.003 2.217", "Al -4.055 0 0.019", "Al 4.055 0 0.019", "Al 0 -4.055 -0.019", "Al 0 4.055 -0.019", "Al 0 0 4.297", "Al 0 0 -4.297", "Al -4.004 -2.009 -2.116", "Al 4.004 -2.009 -2.116", "Al 2.009 -4.004 2.116", "Al -2.009 -4.004 2.116", "Al -4.004 2.009 -2.116", "Al 2.009 4.004 2.116", "Al 4.004 2.009 -2.116", "Al -2.009 4.004 2.116"]}, "W on the Al site 4e": {"place in the crystal, Å": [-2.001, -2.001, -2.161], "nearest atoms, from there": ["W 0 0 -0.091", "Al -1.927 0 2.097", "Al 0 1.927 2.097", "Al 1.927 0 2.097", "Al 0 -1.927 2.097", "Zr -2.032 -2.032 0.095", "Zr 2.032 -2.032 0.095", "Zr -2.032 2.032 0.095", "Zr 2.032 2.032 0.095", "Al -2.032 0 -2.101", "Al 2.032 0 -2.101", "Al 0 -2.032 -2.101", "Al 0 2.032 -2.101", "Al -4.028 0 0.003", "Al 4.028 0 0.003", "Al 0 -4.028 0.003", "Al 0 4.028 0.003", "Al 0 0 4.311", "Zr 0 0 -4.359", "Al -4 -1.991 2.158", "Al -1.991 -4 2.158", "Al -4 1.991 2.158", "Al 4 1.991 2.158", "Al 4 -1.991 2.158", "Al 1.991 -4 2.158", "Al -1.991 4 2.158", "Al 1.991 4 2.158"]}}, "run_times": ["r²SCAN relaxation of the perfect crystal in our DFT code (8 atoms): 19 s on 8 vCPUs (AMD EPYC).", "r²SCAN relaxations from several starts, without symmetry, in our DFT code, 4 runs (72 atoms): 284 to 866 s each on 16 vCPUs (AMD EPYC, AMD EPYC 9755, Intel Xeon, Intel Xeon 6975P-C).", "r²SCAN search for lower electronic states in our DFT code, 4 runs (72 atoms): 438 to 571 s each on 16 vCPUs (AMD EPYC 9755, Intel Xeon, Intel Xeon 6975P-C).", "PBEsol stresses of the perfect crystal, for its volume, in our DFT code (8 atoms): 44 s on 8 vCPUs (AMD EPYC).", "PBEsol search for lower electronic states in our DFT code, 4 runs (72 atoms): 74 to 164 s each on 16 vCPUs (AMD EPYC, AMD EPYC 9755, Intel Xeon).", "RPBE stresses of the perfect crystal, for its volume, in our DFT code (8 atoms): 45 s on 8 vCPUs (AMD EPYC).", "RPBE search for lower electronic states in our DFT code, 4 runs (72 atoms): 127 to 249 s each on 16 vCPUs (AMD EPYC, AMD EPYC 9755, Intel Xeon 6975P-C).", "r²SCAN relaxation in our DFT code, 4 runs (200 atoms): 129 to 329 s each on 16 vCPUs (AMD EPYC, AMD EPYC 9755, Intel Xeon).", "r²SCAN residual resistivity in our DFT code, 12 runs (72 to 200 atoms): 113 to 600 s each on 16 vCPUs (AMD EPYC, AMD EPYC 9755, Intel Xeon, Intel Xeon 6975P-C).", "PBEsol residual resistivity in our DFT code, 4 runs (200 atoms): 301 to 387 s each on 16 vCPUs (Intel Xeon, Intel Xeon 6975P-C).", "RPBE residual resistivity in our DFT code, 4 runs (200 atoms): 275 to 479 s each on 16 vCPUs (AMD EPYC, AMD EPYC 9755, Intel Xeon, Intel Xeon 6975P-C).", "LAK stresses of the perfect crystal, for its volume, in our DFT code (8 atoms): 39 s on 8 vCPUs (AMD EPYC).", "LAK residual resistivity in our DFT code, 4 runs (200 atoms): 341 to 630 s each on 16 vCPUs (AMD EPYC 9755, Intel Xeon, Intel Xeon 6975P-C).", "r²SCAN+SOC residual resistivity in our DFT code, 4 runs (72 atoms): 580 to 847 s each on 16 vCPUs (Intel Xeon, Intel Xeon 6975P-C).", "r²SCAN single point on the perfect supercell in our DFT code, 2 runs (72 to 200 atoms): 9 to 32 s each on 16 vCPUs (AMD EPYC).", "PBEsol single point on the perfect supercell in our DFT code (200 atoms): 19 s on 16 vCPUs (AMD EPYC).", "RPBE single point on the perfect supercell in our DFT code (200 atoms): 23 s on 16 vCPUs (AMD EPYC).", "r²SCAN stresses of the perfect crystal, for its volume, in our DFT code (8 atoms): 35 s on 8 vCPUs (AMD EPYC)."]}